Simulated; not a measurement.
{"formula": "C8H19NO8", "space_group": "P-1", "property": "band gap", "method": {"name": "HSE06, without phonons or spin–orbit coupling, but for the values that name the coupling", "program": "dft", "known_error": "In our tests on crystals of molecules or rare-gas atoms, HSE06's gap was 2 to 4.6 eV narrower than our G₀W₀'s and 3.8 narrower than one measured band gap, though 0.3 above one edge of absorption."}, "notes": ["Coordinates of k are in the reciprocal axes of the conventional cell."], "structure": {"cell": {"a": 7.238, "b": 7.183, "c": 11.316, "alpha": 106.04, "beta": 100.61, "gamma": 93.93}, "sites": [["C", "2i", 0.0321, 0.0999, 0.3868], ["C", "2i", 0.0602, 0.5222, 0.8437], ["C", "2i", 0.2412, 0.0838, 0.3868], ["C", "2i", 0.2461, 0.6283, 0.9306], ["C", "2i", 0.2582, 0.977, 0.2527], ["C", "2i", 0.3134, 0.512, 0.7268], ["C", "2i", 0.3955, 0.5318, 0.8636], ["C", "2i", 0.4641, 0.9833, 0.2425], ["H", "2i", 0.0237, 0.386, 0.8637], ["H", "2i", 0.0582, 0.3923, 0.1553], ["H", "2i", 0.033, 0.5442, 0.6586], ["H", "2i", 0.06, 0.3202, 0.671], ["H", "2i", 0.0795, 0.0705, 0.9092], ["H", "2i", 0.2019, 0.6788, 0.4929], ["H", "2i", 0.2058, 0.8222, 0.2346], ["H", "2i", 0.2134, 0.0771, 0.1007], ["H", "2i", 0.2566, 0.6106, 0.0241], ["H", "2i", 0.2592, 0.7838, 0.9391], ["H", "2i", 0.2968, 0.0839, 0.9177], ["H", "2i", 0.2882, 0.3748, 0.4208], ["H", "2i", 0.2903, -0.0067, 0.4465], ["H", "2i", 0.2847, 0.051, 0.6678], ["H", "2i", 0.337, 0.65, 0.7063], ["H", "2i", 0.361, 0.3972, 0.6584], ["H", "2i", 0.4086, 0.6785, 0.4738], ["H", "2i", 0.407, 0.3878, 0.8772], ["H", "2i", 0.4652, 0.3817, 0.1043], ["O", "2i", 0.0182, 0.7344, 0.5774], ["O", "2i", 0.0778, 0.06, 0.6519], ["O", "2i", 0.1498, 0.0583, 0.1677], ["O", "2i", 0.2008, 0.1415, 0.9614], ["O", "2i", 0.2773, 0.6281, 0.4303], ["O", "2i", 0.3562, 0.2651, 0.4331], ["O", "2i", 0.4283, 0.0606, 0.6655], ["O", "2i", 0.4833, 0.9777, 0.8456], ["N", "2i", 0.1026, 0.4673, 0.7134]], "relaxed_in": "r²SCAN+rVV10", "starting_structure": "a measured one from the Crystallography Open Database"}, "values": {"band_gap_eV": 6.54, "gap_type": "indirect, but nearly direct", "valence_top_at": "zone-boundary point k = (0.5, 0, 0)", "conduction_bottom_at": "zone-boundary point k = (0.5, 0.5, −0.5)", "least_direct_gap_eV": 6.55, "least_direct_gap_at": "zone-boundary point k = (0.5, 0.5, −0.5)", "band_gap_with_spin_orbit_eV": 6.55}, "ground_state": {"method": "r²SCAN+rVV10", "program": "dft", "energy_above_hull_meV_per_atom": 118, "band_gap_eV": 5.21, "magnetic_order": "none"}, "notes_on_the_results": {"notes": ["The gap with spin–orbit coupling is HSE06's, plus the 0.01 eV that the coupling adds to the gap in r²SCAN on this structure."]}, "run_times": {"this_property": ["HSE06 single point with band energies (72 atoms, 12 k-points, bands at 7 k-points): 58 s on 16 vCPUs (Intel Xeon).", "r²SCAN single point, 2 runs (72 atoms): 7 s (24 k-points) and 40 s (90 k-points) on 16 vCPUs (AMD EPYC).", "r²SCAN single point with band energies, 2 runs (72 atoms, 24 k-points): 25 s (bands at 108 k-points) and 29 s (bands at 38 k-points) on 16 vCPUs.", "r²SCAN+SOC single point with band energies (72 atoms, 24 k-points, with a search for the band edges over many further k-points): 23 s on 16 vCPUs (AMD EPYC).", "Together these used 49 vCPU-minutes.", "Of these, the runs added for a study of the band edges with spin–orbit coupling (methods run: r²SCAN, r²SCAN+SOC) used 33 vCPU-minutes.", "A calculation may also rest on runs that weren't added for it."]}}